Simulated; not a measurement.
{"formula": "ZrSeS2", "space_group": "P2_1/m", "property": "spin–orbit splittings at the band edges", "method": {"name": "r²SCAN with spin–orbit coupling", "program": "dft", "known_error": "In our tests on 11 semiconductors with no atom heavier than tellurium, r²SCAN's split-off energies were typically 5% under the measured ones (in Carrier and Wei, arXiv:cond-mat/0403409), while its gaps are usually too narrow, and its spin splittings have had only one test against measurement (Sakano et al., arXiv:1205.3005)."}, "notes": ["The bands, and so the gap, were made self-consistent with spin–orbit coupling, with no atom moved.", "The crystal has an inversion, which with time reversal keeps every level twofold, so no band's spins are split.", "Coordinates of k are in the reciprocal axes of the conventional cell."], "caution": "The crystal's structure or ground state is in some doubt; see the notes after the results.", "values": {"r²SCAN_gap_without_the_coupling_eV": 0.89, "r²SCAN_gap_with_the_coupling_eV": 0.85, "valence_top_at": "Γ", "conduction_bottom_at": "zone-boundary point k = (0, 0, 0.5)", "valence_spin_splitting_meV": 0, "valence_spin_splitting_coefficient_α_eV_Å": 0, "conduction_spin_splitting_meV": 0, "conduction_spin_splitting_coefficient_α_eV_Å": 0}, "structure": {"cell": {"a": 5.345, "b": 3.687, "c": 9.122, "beta": 97.41}, "sites": [["Zr", "2e", 0.2139, 0.25, 0.3357], ["Se", "2e", 0.7367, 0.25, 0.4409], ["S", "2e", 0.0201, 0.25, 0.8316], ["S", "2e", 0.6325, 0.25, 0.8355]], "relaxed_in": "r²SCAN+rVV10", "starting_structure": "a calculated one from the Open Quantum Materials Database"}, "ground_state": {"method": "r²SCAN+rVV10", "program": "dft", "energy_above_hull_meV_per_atom": 54, "magnetic_order": "none"}, "notes_on_the_results": {"notes": ["Without the coupling, neither edge is a threefold level that lies clear of the other bands, so no split-off energy is given.", "The remaining notes are on the crystal's structure and ground state.", "The crystal lies 54 meV per atom above another structure of this formula, one from our own calculations in space group P2_1/m too but with its atoms arranged differently.", "At its size, the gap in r²SCAN+rVV10 is typically 20 to 40% too narrow, by our tests, and can be under half the real one."]}, "run_times": {"this_property": ["r²SCAN single point, 2 runs (8 atoms): 7 s (48 k-points) and 12 s (210 k-points) on 4 vCPUs (AMD EPYC).", "r²SCAN single point with band energies (8 atoms, 140 k-points, bands at 219 k-points): 8 s on 16 vCPUs (AMD EPYC).", "r²SCAN single point with band energies (8 atoms, 140 k-points, bands at 25 k-points): 6 s on 4 vCPUs (AMD EPYC).", "r²SCAN+SOC single point with band energies (8 atoms, 80 k-points, with a search for the band edges over many further k-points): 9 s on 16 vCPUs (AMD EPYC).", "Together these used 6.2 vCPU-minutes."]}}